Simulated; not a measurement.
{"material": "amorphous Ge₃₁Si₂₂Te₃₀Se₁₇", "family": "selector and phase-change alloys", "design": {"base": "Te", "second": "Ge", "second_percent": 31, "third": "Se", "third_percent": 17, "fourth": "Si", "fourth_percent": 22}, "nominal_atomic_percent": {"Ge": 31.0, "Se": 17.0, "Si": 22.0, "Te": 30.0}, "method": "One cell of this glass, which learned potentials quenched from the melt and DFT then relaxed. One cell's values scatter about the glass's. The melts were cooled under a load, which was chosen to bring six trial glasses near their measured densities. So fast a quench leaves more disorder than a real glass has, and the composition may really crystallise or unmix. VASP then calculated the cells in r²SCAN+rVV10 at one k-point, without spin. A cell counts as relaxed if no force is over 0.15 eV/Å. A learned potential proposes how the ions follow a strain or a field, and directions in which it slides are pinned. That can leave one cell's modulus a fifth too high. The moduli are Voigt's averages, an upper bound. Neighbours are counted within 0.4 Å of the sum of their covalent radii but not across four-membered rings, and their means are over the atoms. The mean bond length averages each kind of bond's median. The formation energy is from the elements' crystals and molecules, whose runs had their own cutoff and k-meshes, with no correction. The electrons' responses are plain r²SCAN's. The spectrum is of independent electrons on a finer mesh, with the empty bands raised by HSE06's shift. Tauc's line is fitted where α is 100,000 to 400,000 per cm. The index is at 1550 nm, from that spectrum alone. The index leaves out the defects' absorption, below the Tauc gap or under 0.25 eV in r²SCAN. A nearly gapless cell's index can be a fifth from the others'.", "check_against_measurements": {"summary": "Against measurements on chalcogenide films and glasses, this method's mean error, and its root-mean-square error in a change, were: density 3% low and 4% (32 cases, and 1 with no value); Young's modulus 14% low and 20% (32 cases); index 7% high and 11% (18 cases); dielectric constant κ 4% high and 24% (8 cases, and 2 with no value); Tauc gap 22% low and 29% (27 cases). Over amorphous materials of all sorts, they were 1% high and 2% for 50 bond lengths, and 1% high and 13% for 53 coordination numbers. Between like materials the Tauc gap did no better than predicting no change. There were too few cases to judge dielectric constant κ. No formation energy or thermal conductivity was compared.", "properties": {"density": {"bar": "met", "least_change_taken_as_resolved": "10%"}, "Young's modulus": {"bar": "missed, with an error in a change of 20%, against a bar of 13% and 44% for predicting no change", "least_change_taken_as_resolved": "22%"}, "refractive index": {"bar": "missed, with an error in a change of 11%, against a bar of 3.5% and 22% for predicting no change", "least_change_taken_as_resolved": "13%"}, "mean bond length": {"bar": "missed, with an error in a change of 2.7% among films, against a bar of 2% and 22% for predicting no change", "least_change_taken_as_resolved": "4%"}, "mean coordination number": {"bar": "missed, with an error in a change of 13% (15% among films), against a bar of 10% and 69% for predicting no change", "least_change_taken_as_resolved": "17%"}}, "failed": {"Tauc gap, between like materials": "an error in a change of 29%, against a bar of 9% and 24% for predicting no change"}}, "atoms_in_the_cell": {"Ge": 31, "Se": 17, "Si": 22, "Te": 30}, "density_g_per_cm3": 4.435, "youngs_modulus_gpa": 29.501, "mean_coordination": 3.06, "mean_bond_length_angstrom": 2.475, "formation_energy_ev_per_atom": -0.029, "bulk_modulus_gpa": 21.313, "shear_modulus_gpa": 11.621, "failures": [], "structure_from_the_learned_potential": {"cubic_cell_side_angstrom": 14.401, "positions_angstrom": {"Ge": [[7.524, 11.577, 3.812], [10.218, 2.799, 8.127], [12.692, 3.04, 8.735], [12.085, 4.126, 14.301], [8.177, 3.976, 9.013], [12.927, 12.031, 12.822], [2.056, 5.026, 0.038], [7.076, 3.89, 0.779], [11.15, 10.583, 13.839], [9.038, 11.74, 0.083], [13.887, 4.536, 7.162], [9.22, 5.721, 5.539], [11.439, 9.491, 9.81], [8.609, 9.543, 6.808], [13.509, 6.932, 7.357], [5.93, 6.906, 7.459], [11.458, 7.4, 8.574], [1.583, 3.443, 6.008], [7.902, 7.18, 11.181], [11.245, 8.755, 12.177], [6.563, 3.169, 5.426], [8.663, 2.479, 2.268], [9.474, 7.344, 7.287], [14.093, 2.784, 1.713], [2.138, 11.602, 7.494], [0.44, 11.098, 11.598], [6.727, 5.641, 5.42], [1.305, 4.252, 10.438], [13.848, 9.984, 9.655], [2.008, 6.669, 9.828], [7.871, 6.437, 8.828]], "Se": [[4.021, 6.326, 0.695], [8.961, 9.802, 4.473], [6.611, 14.392, 10.355], [11.214, 5.653, 10.196], [8.276, 6.019, 0.487], [2.998, 4.046, 12.181], [3.897, 9.708, 3.91], [3.246, 12.566, 9.374], [8.971, 13.437, 12.832], [6.113, 6.789, 3.465], [6.252, 9.206, 1.164], [3.185, 12.97, 5.866], [13.959, 13.073, 0.317], [7.132, 13.091, 5.629], [2.424, 2.524, 9.126], [7.291, 9.458, 11.665], [7.586, 0.289, 1.914]], "Si": [[6.737, 13.765, 12.543], [3.66, 3.867, 3.247], [3.403, 2.018, 11.108], [5.739, 1.882, 11.309], [9.012, 0.034, 5.443], [7.092, 10.396, 13.791], [12.499, 3.992, 5.284], [8.686, 2.251, 4.683], [5.313, 5.09, 2.126], [2.888, 11.783, 3.922], [7.338, 3.609, 11.211], [0.683, 8.22, 8.576], [8.908, 12.879, 2.327], [1.144, 9.168, 12.764], [1.454, 13.068, 10.683], [14.32, 11.085, 1.416], [10.092, 6.657, 11.933], [9.955, 5.113, 13.668], [13.931, 13.708, 9.463], [10.246, 3.565, 5.847], [12.419, 5.887, 3.901], [5.505, 10.813, 2.685]], "Te": [[1.867, 9.594, 0.721], [13.632, 7.563, 12.278], [11.932, 13.653, 10.992], [9.886, 11.141, 8.504], [9.297, 2.872, 12.635], [2.518, 9.08, 7.073], [6.032, 5.59, 11.986], [13.524, 3.048, 11.221], [11.145, 2.15, 1.42], [0.381, 11.841, 3.772], [10.803, 13.436, 3.915], [2.504, 2.668, 1.336], [3.148, 7.948, 11.796], [5.211, 11.883, 13.096], [2.174, 5.503, 4.389], [6.203, 2.678, 7.926], [14.007, 2.175, 4.329], [10.066, 6.322, 3.179], [13.434, 7.944, 4.977], [4.559, 1.851, 4.447], [3.729, 5.683, 8.137], [2.267, 0.199, 12.495], [4.178, 12.885, 2.077], [12.183, 9.746, 1.648], [13.857, 11.798, 7.691], [13.766, 0.931, 7.598], [9.719, 0.241, 7.876], [6.04, 9.515, 7.319], [13.662, 5.539, 1.7], [5.716, 1.329, 13.776]]}}, "structure_relaxed_by_dft": {"cubic_cell_side_angstrom": 14.439, "positions_angstrom": {"Ge": [[7.555, 11.616, 3.864], [10.255, 2.882, 8.112], [12.743, 3.044, 8.761], [12.101, 4.161, 14.321], [8.185, 4.002, 9.018], [12.921, 12.063, 12.84], [2.032, 5.125, 0.069], [6.966, 3.982, 0.715], [11.194, 10.592, 13.858], [9.08, 11.729, 0.118], [13.961, 4.48, 7.136], [9.228, 5.76, 5.496], [11.508, 9.457, 9.835], [8.686, 9.553, 6.894], [13.582, 6.87, 7.417], [5.997, 6.956, 7.511], [11.52, 7.339, 8.64], [1.611, 3.394, 6.025], [7.952, 7.185, 11.225], [11.301, 8.753, 12.204], [6.6, 3.183, 5.427], [8.64, 2.55, 2.228], [9.559, 7.318, 7.294], [14.093, 2.865, 1.661], [2.073, 11.607, 7.474], [0.392, 11.102, 11.641], [6.737, 5.669, 5.449], [1.396, 4.267, 10.464], [13.918, 9.928, 9.701], [2.099, 6.712, 9.872], [7.933, 6.455, 8.869]], "Se": [[3.954, 6.407, 0.766], [8.992, 9.832, 4.557], [6.641, 14.388, 10.363], [11.242, 5.615, 10.291], [8.224, 6.104, 0.455], [3.026, 3.967, 12.229], [3.926, 9.745, 3.958], [3.179, 12.531, 9.38], [8.977, 13.433, 12.895], [6.052, 6.923, 3.565], [6.294, 9.205, 1.202], [3.124, 13.015, 5.881], [14.004, 13.098, 0.293], [7.166, 13.133, 5.682], [2.423, 2.49, 9.117], [7.272, 9.449, 11.722], [7.622, 0.287, 1.853]], "Si": [[6.747, 13.768, 12.562], [3.693, 3.962, 3.26], [3.441, 1.972, 11.082], [5.766, 1.858, 11.28], [9.017, 0.091, 5.456], [7.145, 10.383, 13.861], [12.522, 4.027, 5.25], [8.727, 2.28, 4.643], [5.353, 5.192, 2.179], [2.899, 11.81, 3.932], [7.329, 3.621, 11.211], [0.737, 8.201, 8.596], [8.913, 12.924, 2.342], [1.117, 9.166, 12.818], [1.418, 13.075, 10.705], [14.356, 11.116, 1.397], [10.128, 6.659, 12.004], [9.931, 5.133, 13.752], [13.924, 13.713, 9.488], [10.268, 3.61, 5.807], [12.474, 5.965, 3.917], [5.557, 10.824, 2.725]], "Te": [[1.835, 9.583, 0.741], [13.686, 7.518, 12.322], [11.929, 13.71, 11.039], [9.988, 11.162, 8.58], [9.249, 2.88, 12.71], [2.455, 9.092, 6.974], [6.011, 5.615, 11.942], [13.64, 3.082, 11.246], [11.148, 2.178, 1.43], [0.392, 11.856, 3.756], [10.811, 13.488, 3.933], [2.502, 2.763, 1.344], [3.181, 8.072, 11.832], [5.264, 11.86, 13.149], [2.169, 5.518, 4.482], [6.202, 2.703, 7.935], [14.056, 2.212, 4.309], [10.133, 6.385, 3.158], [13.46, 7.99, 5.077], [4.633, 1.885, 4.325], [3.788, 5.724, 8.137], [2.388, 0.092, 12.494], [4.2, 12.882, 2.078], [12.223, 9.784, 1.661], [13.841, 11.753, 7.743], [13.718, 0.867, 7.6], [9.679, 0.339, 7.892], [6.122, 9.58, 7.42], [13.696, 5.635, 1.695], [5.703, 1.291, 13.752]]}}, "run_times": ["melt and quench on a learned NEP in LAMMPS, and an anneal on PET-MAD-S 1.6, 6 runs (100 atoms): 774 to 1,319 s each on 4 vCPUs (AMD EPYC, Intel Xeon).", "r²SCAN+rVV10 relaxation in VASP, 6 runs (100 atoms): 383 to 1,092 s each on 16 vCPUs (AMD EPYC, Intel Xeon).", "r²SCAN response to a field in VASP, 4 runs (100 atoms): 1,848 to 2,150 s each on 16 vCPUs (AMD EPYC).", "r²SCAN+rVV10 force constants in VASP, 4 runs (100 atoms): 426 to 737 s each on 16 vCPUs (AMD EPYC, Intel Xeon).", "r²SCAN+rVV10 elastic constants in VASP, 6 runs (100 atoms): 561 to 912 s each on 16 vCPUs (AMD EPYC, Intel Xeon).", "HSE06 levels in VASP, 4 runs (100 atoms): 128 to 230 s each on 16 vCPUs (AMD EPYC, Intel Xeon).", "r²SCAN optical spectrum in VASP, 4 runs (100 atoms): 400 to 689 s each on 16 vCPUs (AMD EPYC, Intel Xeon)."]}